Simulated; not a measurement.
{"formula": "Ta2CrB2", "space_group": "P4/mbm", "property": "surface energy and work function", "of": {"face": "(1 0 0)", "terminations": ["Cr, with B at 0.66 Å beneath it as cut", "B, with Ta at 0.41 Å beneath it as cut"]}, "method": {"name": "r²SCAN on a slab", "program": "dft", "known_error": "In our r²SCAN tests, work functions were 0.2 eV too low on average and up to 0.7 (37 faces of 16 crystals), and five elements' mean surface energies within 21% of measurement; compounds' are untested."}, "notes": ["The slab has no spin, so any moment that Cr would take up at the face is left out.", "The surface stress is rough: in our test on one face of a metal, it went from 0.8 to 1.9 N/m with the mesh and the thickness.", "The slab's two sides differ, so its energy and stress are their means, and any pair of numbers is in the order of the terminations.", "The slab is bare and stoichiometric. A learned potential (PET-OMat) chose its cut and starting positions, from which r²SCAN relaxed it, with its middle held. A reconstruction may have been missed, and no other thickness was tried.", "The values leave out spin–orbit coupling."], "structure": {"cell": {"a": 5.916, "c": 3.223}, "sites": [["Ta", "4g", 0.1808, 0.6808, 0], ["Cr", "2b", 0, 0, 0.5], ["B", "4h", 0.3889, 0.8889, 0.5]], "relaxed_in": "r²SCAN", "starting_structure": "a calculated one from the Materials Project", "slab": {"atoms": 30, "thickness_A": 17.7, "surface_cell": {"a": 3.22, "b": 5.92, "gamma": 90.0}}}, "values": {"mean_surface_energy_J_per_m2": 3.99, "work_function_eV": [3.8, 4.25], "mean_tensile_surface_stress_averaged_over_directions_N_per_m": 3.1, "outer_atoms_move_out_from_slab_middle_A": [{"Cr": -0.17}, {"B": -0.23}]}, "ground_state": {"method": "r²SCAN", "program": "dft", "energy_above_hull_meV_per_atom": 0, "magnetic_order": "none"}, "notes_on_the_results": {"notes": ["The cut breaks 21.0 Ta–B (2.40 Å), 21.0 Ta–Cr (2.70 Å), 15.7 Ta–Ta (3.03 to 3.07 Å), 10.5 Cr–B (2.39 Å) and 5.2 B–B (1.86 Å) bonds per nm², for the two new faces together.", "Another cut of this face gives 3.96 J/m²."]}, "run_times": {"this_property": ["The learned potential PET-OMat, first guess at the structure, which DFT may not use (10 atoms): 11 s on 4 vCPUs (AMD EPYC).", "The learned potential PET-OMat, screening and relaxations of candidate slabs, 3 runs (at most 112 atoms): from 33 s (1 face) to 3.1 min (11 faces) on 16 vCPUs (AMD EPYC), summing to 4.5 min.", "r²SCAN relaxation in a fixed cell, 5 runs (cell with vacuum): from 31 s (30 atoms, 60 k-points, 5 steps) to 1.7 min (60 atoms, 48 k-points, 7 steps) on 16 vCPUs (AMD EPYC), summing to 5.5 min.", "r²SCAN single point, 10 runs: from 13 s (10 atoms, 1,870 k-points) to 66 s (60 atoms, 85 k-points, cell with vacuum) on 16 vCPUs (AMD EPYC), summing to 6.4 min.", "Together these used 4.4 vCPU-hours.", "These runs were for 5 cuts of its faces together."]}}